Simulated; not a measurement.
{"material": "amorphous Si₀.₈La₀.₂O₁.₃₈N₀.₃₅ on GaN", "family": "amorphous insulators on GaN and silicon carbide", "design": {"channel": "GaN", "host": "Si", "guest": "La", "share": 0.2, "nitrogen": 0.2}, "what": "one periodic stack of amorphous Si₀.₈La₀.₂O₁.₃₈N₀.₃₅ and GaN(0001), with two interfaces", "formula": "Ga120La9H18N137O69Si36", "method": "Quenched from the melt with the learned potential PET-MAD, and partly relaxed in r²SCAN with the channel's inner planes held. The barriers use this stack's line-up, HSE06 edges for the channel, and dielectric-dependent PBE0 edges for the vibrating glass. The channel is two mirrored halves, whose backs are capped with hydrogen and face each other across a gap.", "check_against_measurements": {"summary": "Barriers for holes were compared with 18 photoemission values from three groups, mostly of simple oxides on GaN. A change of insulator within one group's values was 0.63 eV off, against 1.03 eV for predicting no change, but among the metal oxides alone it was hardly better than predicting no change. Barriers for electrons failed the same check (1.6 eV off, no better than no change), and oxynitrides, the interface's own dipole and the other properties are unchecked.", "properties": {"barrier for holes": {"bar": "missed, with an error in a change of 0.63 eV, where 0.5 was allowed and predicting no change gives 1.03", "least_change_taken_as_resolved": "0.65 eV"}}, "failed": {"barrier for electrons": "an error in a change of 1.63 eV, against a bar of 0.50 and 1.60 for predicting no change"}}, "known_limit": "Against 12 measured cases on GaN and SiC, ten of this method's conduction edges were within about 0.8 eV, as often high as low. MgO's was about 3 eV too low, and that of an oxide of Al and Ti 1.5 eV too high. So a change in the barrier for electrons between insulators was no better than predicting none.", "caveats": ["By our own rule, a cell is partly crystallised if its cations' strongest Bragg peak is over half a perfect crystal's. Glassy ones have 0.15 to 0.4 of it, and some lie between.", "The hybrid's gaps of these glasses can miss those of real films by about 2 eV either way. Silica's is 9.9 eV against a measured 8.9 (Afanas'ev and Stesmans, 2000), and MgO's barriers on GaN are 2.3 eV for holes and 0.1 for electrons, against a measured 1.2 and 2.8 (Supardan and colleagues, 2019)."], "against_photoemission": "This very pair wasn't compared. In the check's SiO₂ on GaN, the barrier for holes is within 0.1 eV of the median of 2 series of measurements (whose values span 1.2 eV). Nitrogen moves the valence edge, and this design may miss by another amount.", "quench_ps": 13.8, "partly_crystallised": false, "strongest_bragg_peak_of_the_cations": 0.194, "barriers_ev": {"electrons": 3.156, "holes": 0.232}, "r2scan_gap_at_one_k_point_ev": 0.601, "largest_force_left_ev_angstrom": 0.147, "structure_from_learned_potential": {"lattice_angstrom": [[9.567, 5.524, 0.0], [-9.567, 5.524, 0.0], [0.0, 0.0, 48.067]], "sites_fractional": [["Ga", 0.9928, 0.499, 0.5848], ["Ga", 0.1696, 0.8332, 0.5868], ["Ga", 0.9992, 0.0008, 0.5839], ["Ga", 0.1708, 0.3386, 0.5857], ["Ga", 0.3221, 0.6747, 0.5854], ["Ga", 0.332, 0.169, 0.5819], ["Ga", 0.5002, 0.5056, 0.5812], ["Ga", 0.6685, 0.83, 0.5841], ["Ga", 0.5007, 1.0, 0.5773], ["Ga", 0.6646, 0.3321, 0.5806], ["Ga", 0.8312, 0.6631, 0.5832], ["Ga", 0.8359, 0.1659, 0.5835], ["N", 0.1558, 0.6645, 0.5697], ["N", 0.335, 0.0023, 0.5703], ["N", 0.1665, 0.1703, 0.5701], ["N", 0.3329, 0.5103, 0.5715], ["N", 0.4994, 0.8315, 0.5718], ["N", 0.4971, 0.3351, 0.57], ["N", 0.6664, 0.6666, 0.5688], ["N", 0.8315, 0.9961, 0.5699], ["N", 0.6676, 0.1654, 0.5693], ["N", 0.8303, 0.4974, 0.5685], ["N", 0.9997, 0.8325, 0.5715], ["N", 0.0034, 0.3362, 0.5717], ["Ga", 0.1645, 0.6662, 0.5298], ["Ga", 0.3314, 0.9994, 0.529], ["Ga", 0.1656, 0.1673, 0.5296], ["Ga", 0.3323, 0.5014, 0.5301], ["Ga", 0.5001, 0.8308, 0.5294], ["Ga", 0.4996, 0.3336, 0.5289], ["Ga", 0.6676, 0.667, 0.5289], ["Ga", 0.8334, 0.9991, 0.5296], ["Ga", 0.6684, 0.1674, 0.5284], ["Ga", 0.8344, 0.5009, 0.5289], ["Ga", 0.0001, 0.8331, 0.5306], ["Ga", 0.0013, 0.3347, 0.5304], ["N", 0.0, 0.5, 0.5164], ["N", 0.1667, 0.8333, 0.5164], ["N", 0.0, 0.0, 0.5164], ["N", 0.1667, 0.3333, 0.5164], ["N", 0.3333, 0.6667, 0.5164], ["N", 0.3333, 0.1667, 0.5164], ["N", 0.5, 0.5, 0.5164], ["N", 0.6667, 0.8333, 0.5164], ["N", 0.5, 0.0, 0.5164], ["N", 0.6667, 0.3333, 0.5164], ["N", 0.8333, 0.6667, 0.5164], ["N", 0.8333, 0.1667, 0.5164], ["Ga", 0.0, 0.5, 0.4756], ["Ga", 0.1667, 0.8333, 0.4756], ["Ga", 0.0, 0.0, 0.4756], ["Ga", 0.1667, 0.3333, 0.4756], ["Ga", 0.3333, 0.6667, 0.4756], ["Ga", 0.3333, 0.1667, 0.4756], ["Ga", 0.5, 0.5, 0.4756], ["Ga", 0.6667, 0.8333, 0.4756], ["Ga", 0.5, 0.0, 0.4756], ["Ga", 0.6667, 0.3333, 0.4756], ["Ga", 0.8333, 0.6667, 0.4756], ["Ga", 0.8333, 0.1667, 0.4756], ["N", 0.1667, 0.6667, 0.4623], ["N", 0.3333, 1.0, 0.4623], ["N", 0.1667, 0.1667, 0.4623], ["N", 0.3333, 0.5, 0.4623], ["N", 0.5, 0.8333, 0.4623], ["N", 0.5, 0.3333, 0.4623], ["N", 0.6667, 0.6667, 0.4623], ["N", 0.8333, 1.0, 0.4623], ["N", 0.6667, 0.1667, 0.4623], ["N", 0.8333, 0.5, 0.4623], ["N", 0.0, 0.8333, 0.4623], ["N", 1.0, 0.3333, 0.4623], ["Ga", 0.1667, 0.6667, 0.4216], ["Ga", 0.3333, 1.0, 0.4216], ["Ga", 0.1667, 0.1667, 0.4216], ["Ga", 0.3333, 0.5, 0.4216], ["Ga", 0.5, 0.8333, 0.4216], ["Ga", 0.5, 0.3333, 0.4216], ["Ga", 0.6667, 0.6667, 0.4216], ["Ga", 0.8333, 1.0, 0.4216], ["Ga", 0.6667, 0.1667, 0.4216], ["Ga", 0.8333, 0.5, 0.4216], ["Ga", 0.0, 0.8333, 0.4216], ["Ga", 1.0, 0.3333, 0.4216], ["N", 0.0, 0.5, 0.4083], ["N", 0.1667, 0.8333, 0.4083], ["N", 0.0, 0.0, 0.4083], ["N", 0.1667, 0.3333, 0.4083], ["N", 0.3333, 0.6667, 0.4083], ["N", 0.3333, 0.1667, 0.4083], ["N", 0.5, 0.5, 0.4083], ["N", 0.6667, 0.8333, 0.4083], ["N", 0.5, 0.0, 0.4083], ["N", 0.6667, 0.3333, 0.4083], ["N", 0.8333, 0.6667, 0.4083], ["N", 0.8333, 0.1667, 0.4083], ["Ga", 0.0, 0.5, 0.3676], ["Ga", 0.1667, 0.8333, 0.3676], ["Ga", 0.0, 0.0, 0.3676], ["Ga", 0.1667, 0.3333, 0.3676], ["Ga", 0.3333, 0.6667, 0.3676], ["Ga", 0.3333, 0.1667, 0.3676], ["Ga", 0.5, 0.5, 0.3676], ["Ga", 0.6667, 0.8333, 0.3676], ["Ga", 0.5, 0.0, 0.3676], ["Ga", 0.6667, 0.3333, 0.3676], ["Ga", 0.8333, 0.6667, 0.3676], ["Ga", 0.8333, 0.1667, 0.3676], ["N", 0.1667, 0.6667, 0.3543], ["N", 0.3333, 1.0, 0.3543], ["N", 0.1667, 0.1667, 0.3543], ["N", 0.3333, 0.5, 0.3543], ["N", 0.5, 0.8333, 0.3543], ["N", 0.5, 0.3333, 0.3543], ["N", 0.6667, 0.6667, 0.3543], ["N", 0.8333, 1.0, 0.3543], ["N", 0.6667, 0.1667, 0.3543], ["N", 0.8333, 0.5, 0.3543], ["N", 0.0, 0.8333, 0.3543], ["N", 1.0, 0.3333, 0.3543], ["H", 0.3333, 1.0, 0.333], ["H", 0.1667, 0.1667, 0.333], ["H", 0.3333, 0.5, 0.333], ["H", 0.5, 0.8333, 0.333], ["H", 0.6667, 0.6667, 0.333], ["H", 0.6667, 0.1667, 0.333], ["H", 0.8333, 0.5, 0.333], ["H", 0.0, 0.8333, 0.333], ["H", 1.0, 0.3333, 0.333], ["Ga", 0.013, 0.4898, 0.9966], ["Ga", 0.1634, 0.8306, 0.9959], ["Ga", 0.0104, 0.0042, 0.0013], ["Ga", 0.1681, 0.3253, 0.0025], ["Ga", 0.3314, 0.6641, 0.0012], ["Ga", 0.3359, 0.1665, 0.9992], ["Ga", 0.5017, 0.499, 0.0022], ["Ga", 0.6643, 0.8306, 0.9972], ["Ga", 0.4963, 0.9952, 0.0013], ["Ga", 0.6708, 0.3343, 0.0027], ["Ga", 0.8348, 0.664, 0.0074], ["Ga", 0.8394, 0.1784, 0.998], ["N", 0.1661, 0.6665, 0.0127], ["N", 0.3288, 0.9962, 0.0123], ["N", 0.1744, 0.1663, 0.0166], ["N", 0.336, 0.5003, 0.0132], ["N", 0.5021, 0.8306, 0.0138], ["N", 0.5037, 0.3341, 0.0142], ["N", 0.6685, 0.6675, 0.0134], ["N", 0.8345, 0.0019, 0.0093], ["N", 0.6655, 0.1626, 0.0126], ["N", 0.8423, 0.5005, 0.013], ["N", 0.0009, 0.8301, 0.0133], ["N", 0.0036, 0.3291, 0.0149], ["Ga", 0.1659, 0.6668, 0.0532], ["Ga", 0.3316, 0.9993, 0.0532], ["Ga", 0.1683, 0.1672, 0.0554], ["Ga", 0.3328, 0.5001, 0.0544], ["Ga", 0.5003, 0.8328, 0.0541], ["Ga", 0.4992, 0.3323, 0.0546], ["Ga", 0.6657, 0.6674, 0.0549], ["Ga", 0.8334, 0.0009, 0.0526], ["Ga", 0.6667, 0.1652, 0.054], ["Ga", 0.8357, 0.4988, 0.0545], ["Ga", 0.0031, 0.8348, 0.0546], ["Ga", 0.0001, 0.3331, 0.0545], ["N", 0.0, 0.5, 0.0673], ["N", 0.1667, 0.8333, 0.0673], ["N", 0.0, 0.0, 0.0673], ["N", 0.1667, 0.3333, 0.0673], ["N", 0.3333, 0.6667, 0.0673], ["N", 0.3333, 0.1667, 0.0673], ["N", 0.5, 0.5, 0.0673], ["N", 0.6667, 0.8333, 0.0673], ["N", 0.5, 0.0, 0.0673], ["N", 0.6667, 0.3333, 0.0673], ["N", 0.8333, 0.6667, 0.0673], ["N", 0.8333, 0.1667, 0.0673], ["Ga", 0.0, 0.5, 0.1081], ["Ga", 0.1667, 0.8333, 0.1081], ["Ga", 0.0, 0.0, 0.1081], ["Ga", 0.1667, 0.3333, 0.1081], ["Ga", 0.3333, 0.6667, 0.1081], ["Ga", 0.3333, 0.1667, 0.1081], ["Ga", 0.5, 0.5, 0.1081], ["Ga", 0.6667, 0.8333, 0.1081], ["Ga", 0.5, 0.0, 0.1081], ["Ga", 0.6667, 0.3333, 0.1081], ["Ga", 0.8333, 0.6667, 0.1081], ["Ga", 0.8333, 0.1667, 0.1081], ["N", 0.1667, 0.6667, 0.1214], ["N", 0.3333, 1.0, 0.1214], ["N", 0.1667, 0.1667, 0.1214], ["N", 0.3333, 0.5, 0.1214], ["N", 0.5, 0.8333, 0.1214], ["N", 0.5, 0.3333, 0.1214], ["N", 0.6667, 0.6667, 0.1214], ["N", 0.8333, 1.0, 0.1214], ["N", 0.6667, 0.1667, 0.1214], ["N", 0.8333, 0.5, 0.1214], ["N", 0.0, 0.8333, 0.1214], ["N", 1.0, 0.3333, 0.1214], ["Ga", 0.1667, 0.6667, 0.1621], ["Ga", 0.3333, 1.0, 0.1621], ["Ga", 0.1667, 0.1667, 0.1621], ["Ga", 0.3333, 0.5, 0.1621], ["Ga", 0.5, 0.8333, 0.1621], ["Ga", 0.5, 0.3333, 0.1621], ["Ga", 0.6667, 0.6667, 0.1621], ["Ga", 0.8333, 1.0, 0.1621], ["Ga", 0.6667, 0.1667, 0.1621], ["Ga", 0.8333, 0.5, 0.1621], ["Ga", 0.0, 0.8333, 0.1621], ["Ga", 1.0, 0.3333, 0.1621], ["N", 0.0, 0.5, 0.1754], ["N", 0.1667, 0.8333, 0.1754], ["N", 0.0, 0.0, 0.1754], ["N", 0.1667, 0.3333, 0.1754], ["N", 0.3333, 0.6667, 0.1754], ["N", 0.3333, 0.1667, 0.1754], ["N", 0.5, 0.5, 0.1754], ["N", 0.6667, 0.8333, 0.1754], ["N", 0.5, 0.0, 0.1754], ["N", 0.6667, 0.3333, 0.1754], ["N", 0.8333, 0.6667, 0.1754], ["N", 0.8333, 0.1667, 0.1754], ["Ga", 0.0, 0.5, 0.2161], ["Ga", 0.1667, 0.8333, 0.2161], ["Ga", 0.0, 0.0, 0.2161], ["Ga", 0.1667, 0.3333, 0.2161], ["Ga", 0.3333, 0.6667, 0.2161], ["Ga", 0.3333, 0.1667, 0.2161], ["Ga", 0.5, 0.5, 0.2161], ["Ga", 0.6667, 0.8333, 0.2161], ["Ga", 0.5, 0.0, 0.2161], ["Ga", 0.6667, 0.3333, 0.2161], ["Ga", 0.8333, 0.6667, 0.2161], ["Ga", 0.8333, 0.1667, 0.2161], ["N", 0.1667, 0.6667, 0.2294], ["N", 0.3333, 1.0, 0.2294], ["N", 0.1667, 0.1667, 0.2294], ["N", 0.3333, 0.5, 0.2294], ["N", 0.5, 0.8333, 0.2294], ["N", 0.5, 0.3333, 0.2294], ["N", 0.6667, 0.6667, 0.2294], ["N", 0.8333, 1.0, 0.2294], ["N", 0.6667, 0.1667, 0.2294], ["N", 0.8333, 0.5, 0.2294], ["N", 0.0, 0.8333, 0.2294], ["N", 1.0, 0.3333, 0.2294], ["H", 0.3333, 1.0, 0.2507], ["H", 0.1667, 0.1667, 0.2507], ["H", 0.3333, 0.5, 0.2507], ["H", 0.5, 0.8333, 0.2507], ["H", 0.6667, 0.6667, 0.2507], ["H", 0.6667, 0.1667, 0.2507], ["H", 0.8333, 0.5, 0.2507], ["H", 0.0, 0.8333, 0.2507], ["H", 1.0, 0.3333, 0.2507], ["O", 0.1934, 0.807, 0.6711], ["La", 0.2687, 0.0575, 0.763], ["Si", 0.6638, 0.6479, 0.6345], ["O", 0.8993, 0.1479, 0.7863], ["O", 0.0947, 0.6847, 0.9006], ["O", 0.1841, 0.0447, 0.6675], ["O", 0.5025, 0.502, 0.6224], ["Si", 0.1855, 0.1587, 0.9525], ["O", 0.0605, 0.3616, 0.7475], ["O", 0.9107, 0.5617, 0.9425], ["O", 0.9784, 0.5893, 0.7958], ["O", 0.4705, 0.9679, 0.9635], ["O", 0.9961, 0.9306, 0.8771], ["N", 0.8799, 0.0895, 0.888], ["O", 0.0874, 0.7182, 0.8426], ["N", 0.6953, 0.9604, 0.8087], ["Si", 0.3141, 0.6259, 0.8363], ["Si", 0.1714, 0.7227, 0.8702], ["O", 0.9841, 0.8162, 0.9253], ["La", 0.2495, 0.6817, 0.7541], ["O", 0.394, 0.3551, 0.6673], ["Si", 0.3113, 0.3949, 0.8069], ["Si", 0.1199, 0.7128, 0.8086], ["O", 0.8495, 0.0416, 0.6694], ["O", 0.7418, 0.2993, 0.921], ["N", 0.1769, 0.7851, 0.9565], ["O", 0.6652, 0.7839, 0.6216], ["La", 0.5538, 0.3723, 0.6998], ["O", 0.2367, 0.648, 0.8103], ["Si", 0.1604, 0.4115, 0.945], ["O", 0.6758, 0.6522, 0.668], ["O", 0.9512, 0.4996, 0.6224], ["O", 0.9245, 0.3439, 0.7014], ["O", 0.485, 0.148, 0.8358], ["Si", 0.6337, 0.1696, 0.8471], ["Si", 0.63, 0.2882, 0.7619], ["O", 0.7659, 0.3501, 0.7401], ["O", 0.9479, 0.0339, 0.8318], ["Si", 0.5048, 0.3612, 0.9474], ["O", 0.4556, 0.5844, 0.7048], ["O", 0.8819, 0.8772, 0.7843], ["N", 0.7172, 0.7976, 0.7181], ["Si", 0.0452, 0.7115, 0.9315], ["O", 0.6539, 0.3808, 0.9633], ["O", 0.5434, 0.6869, 0.9128], ["O", 0.3063, 0.8823, 0.8695], ["Si", 0.3559, 0.9634, 0.8986], ["N", 0.6183, 0.1442, 0.7762], ["O", 0.4607, 0.5169, 0.7937], ["Si", 0.7247, 0.1225, 0.7959], ["O", 0.1084, 0.2541, 0.7018], ["O", 0.6774, 0.2899, 0.8707], ["O", 0.5118, 0.5111, 0.9607], ["N", 0.1001, 0.1157, 0.9208], ["Si", 0.0734, 0.9617, 0.9072], ["O", 0.2258, 0.3712, 0.6233], ["La", 0.9816, 0.5847, 0.692], ["O", 0.3177, 0.1986, 0.6225], ["O", 0.8522, 0.3321, 0.9719], ["Si", 0.7971, 0.4719, 0.632], ["O", 0.8488, 0.093, 0.9415], ["Si", 0.6092, 0.2738, 0.9013], ["Si", 0.9711, 0.1631, 0.9173], ["Si", 0.8968, 0.989, 0.8641], ["O", 0.4764, 0.7452, 0.8398], ["O", 0.2002, 0.967, 0.7179], ["O", 0.442, 0.792, 0.7094], ["Si", 0.5455, 0.7342, 0.7251], ["O", 0.7559, 0.5755, 0.7127], ["O", 0.3794, 0.701, 0.9606], ["Si", 0.6217, 0.8936, 0.84], ["O", 0.4865, 0.2446, 0.7434], ["O", 0.1086, 0.012, 0.9699], ["N", 0.1501, 0.2817, 0.965], ["O", 0.4507, 0.9617, 0.6474], ["Si", 0.317, 0.808, 0.6487], ["O", 0.2357, 0.6182, 0.8656], ["Si", 0.4295, 0.2589, 0.8384], ["O", 0.672, 0.3216, 0.6187], ["Si", 0.4858, 0.6421, 0.9445], ["O", 0.7571, 0.2179, 0.8246], ["O", 0.6004, 0.0117, 0.8576], ["N", 0.5393, 0.3704, 0.913], ["Si", 0.3551, 0.3615, 0.6362], ["O", 0.0976, 0.1387, 0.7582], ["O", 0.6449, 0.197, 0.6984], ["La", 0.8793, 0.6611, 0.7638], ["O", 0.1248, 0.5067, 0.9647], ["La", 0.6656, 0.9468, 0.9146], ["O", 0.7667, 0.4344, 0.6647], ["O", 0.2323, 0.9876, 0.9085], ["La", 0.6656, 0.1421, 0.6537], ["N", 0.1884, 0.5439, 0.7059], ["O", 0.0403, 0.6533, 0.7356], ["O", 0.3808, 0.8506, 0.917], ["Si", 0.8611, 0.9837, 0.8022], ["O", 0.7996, 0.1154, 0.7298], ["N", 0.1965, 0.8444, 0.7856], ["Si", 0.1333, 0.9068, 0.6877], ["O", 0.7267, 0.8641, 0.8598], ["O", 0.3453, 0.6843, 0.6608], ["La", 0.4122, 0.4636, 0.8857], ["Si", 0.7763, 0.2376, 0.7189], ["O", 0.5648, 0.4262, 0.8353], ["O", 0.1833, 0.9271, 0.6194], ["Si", 0.1705, 0.0475, 0.6344], ["Si", 0.057, 0.2488, 0.7695], ["O", 0.0551, 0.3364, 0.9184], ["Si", 0.8011, 0.3971, 0.9478], ["O", 0.5046, 0.1027, 0.9025], ["N", 0.3615, 0.2182, 0.9597], ["N", 0.6614, 0.4347, 0.7801], ["Si", 0.9021, 0.071, 0.6385], ["O", 0.164, 0.3519, 0.7933], ["O", 0.6295, 0.7805, 0.9599], ["N", 0.9549, 0.813, 0.6901], ["O", 0.4782, 0.713, 0.7554], ["N", 0.7834, 0.6124, 0.6209], ["Si", 0.0828, 0.3736, 0.7124], ["Si", 0.3493, 0.6391, 0.6929], ["Si", 0.3441, 0.826, 0.9502], ["O", 0.3077, 0.4727, 0.8366], ["N", 0.3597, 0.268, 0.8068], ["O", 0.275, 0.7517, 0.6163], ["O", 0.3205, 0.4985, 0.9307], ["N", 0.0205, 0.0407, 0.6236], ["Si", 0.7782, 0.7176, 0.6965], ["La", 0.9401, 0.0296, 0.7143], ["O", 0.348, 0.2527, 0.866], ["Si", 0.5419, 0.4286, 0.8006], ["N", 0.8261, 0.1417, 0.6213]]}, "structure_after_r2scan": {"lattice_angstrom": [[9.567, 5.524, 0.0], [-9.567, 5.524, 0.0], [0.0, 0.0, 48.067]], "sites_fractional": [["Ga", 0.9912, 0.4977, 0.5847], ["Ga", 0.1686, 0.8323, 0.5874], ["Ga", 0.9969, 1.0, 0.5842], ["Ga", 0.1695, 0.3373, 0.586], ["Ga", 0.32, 0.6744, 0.5857], ["Ga", 0.3297, 0.1672, 0.5824], ["Ga", 0.4989, 0.5048, 0.5816], ["Ga", 0.6675, 0.8293, 0.5845], ["Ga", 0.4998, 0.9998, 0.5803], ["Ga", 0.6629, 0.3308, 0.5811], ["Ga", 0.8295, 0.6615, 0.5834], ["Ga", 0.8319, 0.1633, 0.584], ["N", 0.1544, 0.6632, 0.5696], ["N", 0.3344, 0.0014, 0.5708], ["N", 0.1651, 0.1694, 0.5701], ["N", 0.3317, 0.5096, 0.5716], ["N", 0.4981, 0.8314, 0.5722], ["N", 0.4952, 0.334, 0.5702], ["N", 0.6648, 0.6654, 0.5689], ["N", 0.8299, 0.9948, 0.5698], ["N", 0.665, 0.1643, 0.5694], ["N", 0.8286, 0.4961, 0.5685], ["N", 0.998, 0.8317, 0.5716], ["N", 0.0013, 0.3339, 0.572], ["Ga", 0.1642, 0.6661, 0.5299], ["Ga", 0.3321, 0.9994, 0.5296], ["Ga", 0.1655, 0.1672, 0.5299], ["Ga", 0.3321, 0.5014, 0.5304], ["Ga", 0.5, 0.8318, 0.5301], ["Ga", 0.4994, 0.3336, 0.5294], ["Ga", 0.6674, 0.6669, 0.5292], ["Ga", 0.8332, 0.9989, 0.5298], ["Ga", 0.6674, 0.1666, 0.529], ["Ga", 0.8341, 0.5006, 0.5291], ["Ga", 0.9998, 0.833, 0.5309], ["Ga", 0.001, 0.3342, 0.5308], ["N", 0.0, 0.5, 0.5164], ["N", 0.1667, 0.8333, 0.5164], ["N", 0.0, 0.0, 0.5164], ["N", 0.1667, 0.3333, 0.5164], ["N", 0.3333, 0.6667, 0.5164], ["N", 0.3333, 0.1667, 0.5164], ["N", 0.5, 0.5, 0.5164], ["N", 0.6667, 0.8333, 0.5164], ["N", 0.5, 0.0, 0.5164], ["N", 0.6667, 0.3333, 0.5164], ["N", 0.8333, 0.6667, 0.5164], ["N", 0.8333, 0.1667, 0.5164], ["Ga", 0.0, 0.5, 0.4756], ["Ga", 0.1667, 0.8333, 0.4756], ["Ga", 0.0, 0.0, 0.4756], ["Ga", 0.1667, 0.3333, 0.4756], ["Ga", 0.3333, 0.6667, 0.4756], ["Ga", 0.3333, 0.1667, 0.4756], ["Ga", 0.5, 0.5, 0.4756], ["Ga", 0.6667, 0.8333, 0.4756], ["Ga", 0.5, 0.0, 0.4756], ["Ga", 0.6667, 0.3333, 0.4756], ["Ga", 0.8333, 0.6667, 0.4756], ["Ga", 0.8333, 0.1667, 0.4756], ["N", 0.1667, 0.6667, 0.4623], ["N", 0.3333, 1.0, 0.4623], ["N", 0.1667, 0.1667, 0.4623], ["N", 0.3333, 0.5, 0.4623], ["N", 0.5, 0.8333, 0.4623], ["N", 0.5, 0.3333, 0.4623], ["N", 0.6667, 0.6667, 0.4623], ["N", 0.8333, 1.0, 0.4623], ["N", 0.6667, 0.1667, 0.4623], ["N", 0.8333, 0.5, 0.4623], ["N", 0.0, 0.8333, 0.4623], ["N", 1.0, 0.3333, 0.4623], ["Ga", 0.1667, 0.6667, 0.4216], ["Ga", 0.3333, 1.0, 0.4216], ["Ga", 0.1667, 0.1667, 0.4216], ["Ga", 0.3333, 0.5, 0.4216], ["Ga", 0.5, 0.8333, 0.4216], ["Ga", 0.5, 0.3333, 0.4216], ["Ga", 0.6667, 0.6667, 0.4216], ["Ga", 0.8333, 1.0, 0.4216], ["Ga", 0.6667, 0.1667, 0.4216], ["Ga", 0.8333, 0.5, 0.4216], ["Ga", 0.0, 0.8333, 0.4216], ["Ga", 1.0, 0.3333, 0.4216], ["N", 0.0, 0.5, 0.4083], ["N", 0.1667, 0.8333, 0.4083], ["N", 0.0, 0.0, 0.4083], ["N", 0.1667, 0.3333, 0.4083], ["N", 0.3333, 0.6667, 0.4083], ["N", 0.3333, 0.1667, 0.4083], ["N", 0.5, 0.5, 0.4083], ["N", 0.6667, 0.8333, 0.4083], ["N", 0.5, 0.0, 0.4083], ["N", 0.6667, 0.3333, 0.4083], ["N", 0.8333, 0.6667, 0.4083], ["N", 0.8333, 0.1667, 0.4083], ["Ga", 0.0, 0.5, 0.3676], ["Ga", 0.1667, 0.8333, 0.3676], ["Ga", 0.0, 0.0, 0.3676], ["Ga", 0.1667, 0.3333, 0.3676], ["Ga", 0.3333, 0.6667, 0.3676], ["Ga", 0.3333, 0.1667, 0.3676], ["Ga", 0.5, 0.5, 0.3676], ["Ga", 0.6667, 0.8333, 0.3676], ["Ga", 0.5, 0.0, 0.3676], ["Ga", 0.6667, 0.3333, 0.3676], ["Ga", 0.8333, 0.6667, 0.3676], ["Ga", 0.8333, 0.1667, 0.3676], ["N", 0.1667, 0.6667, 0.3543], ["N", 0.3333, 1.0, 0.3543], ["N", 0.1667, 0.1667, 0.3543], ["N", 0.3333, 0.5, 0.3543], ["N", 0.5, 0.8333, 0.3543], ["N", 0.5, 0.3333, 0.3543], ["N", 0.6667, 0.6667, 0.3543], ["N", 0.8333, 1.0, 0.3543], ["N", 0.6667, 0.1667, 0.3543], ["N", 0.8333, 0.5, 0.3543], ["N", 0.0, 0.8333, 0.3543], ["N", 1.0, 0.3333, 0.3543], ["H", 0.3333, 1.0, 0.333], ["H", 0.1667, 0.1667, 0.333], ["H", 0.3333, 0.5, 0.333], ["H", 0.5, 0.8333, 0.333], ["H", 0.6667, 0.6667, 0.333], ["H", 0.6667, 0.1667, 0.333], ["H", 0.8333, 0.5, 0.333], ["H", 0.0, 0.8333, 0.333], ["H", 1.0, 0.3333, 0.333], ["Ga", 0.0128, 0.4913, 0.9968], ["Ga", 0.165, 0.8342, 0.9959], ["Ga", 0.012, 0.007, 0.0012], ["Ga", 0.1693, 0.3284, 0.0026], ["Ga", 0.3287, 0.6646, 0.0001], ["Ga", 0.337, 0.169, 0.9989], ["Ga", 0.5027, 0.5014, 0.002], ["Ga", 0.6647, 0.8324, 0.9975], ["Ga", 0.4988, 0.9976, 0.0009], ["Ga", 0.6726, 0.3362, 0.0024], ["Ga", 0.8354, 0.6657, 0.007], ["Ga", 0.8421, 0.1789, 0.9951], ["N", 0.1662, 0.6692, 0.013], ["N", 0.3313, 0.9993, 0.0123], ["N", 0.176, 0.1691, 0.0167], ["N", 0.3376, 0.5037, 0.0133], ["N", 0.501, 0.8314, 0.0136], ["N", 0.5053, 0.3366, 0.0142], ["N", 0.6693, 0.6691, 0.0136], ["N", 0.836, 0.0034, 0.0093], ["N", 0.6688, 0.1648, 0.0119], ["N", 0.8424, 0.5025, 0.0135], ["N", 0.0017, 0.8325, 0.0132], ["N", 0.0026, 0.3285, 0.0145], ["Ga", 0.1661, 0.6671, 0.0532], ["Ga", 0.3319, 0.9997, 0.0531], ["Ga", 0.1686, 0.1676, 0.0554], ["Ga", 0.3331, 0.5008, 0.0541], ["Ga", 0.4999, 0.8329, 0.0538], ["Ga", 0.4992, 0.3326, 0.0544], ["Ga", 0.6658, 0.6676, 0.0547], ["Ga", 0.8335, 0.0016, 0.0522], ["Ga", 0.6673, 0.1653, 0.0534], ["Ga", 0.8357, 0.4992, 0.0545], ["Ga", 0.0031, 0.835, 0.0544], ["Ga", 0.9995, 0.3326, 0.054], ["N", 0.0, 0.5, 0.0673], ["N", 0.1667, 0.8333, 0.0673], ["N", 0.0, 0.0, 0.0673], ["N", 0.1667, 0.3333, 0.0673], ["N", 0.3333, 0.6667, 0.0673], ["N", 0.3333, 0.1667, 0.0673], ["N", 0.5, 0.5, 0.0673], ["N", 0.6667, 0.8333, 0.0673], ["N", 0.5, 0.0, 0.0673], ["N", 0.6667, 0.3333, 0.0673], ["N", 0.8333, 0.6667, 0.0673], ["N", 0.8333, 0.1667, 0.0673], ["Ga", 0.0, 0.5, 0.1081], ["Ga", 0.1667, 0.8333, 0.1081], ["Ga", 0.0, 0.0, 0.1081], ["Ga", 0.1667, 0.3333, 0.1081], ["Ga", 0.3333, 0.6667, 0.1081], ["Ga", 0.3333, 0.1667, 0.1081], ["Ga", 0.5, 0.5, 0.1081], ["Ga", 0.6667, 0.8333, 0.1081], ["Ga", 0.5, 0.0, 0.1081], ["Ga", 0.6667, 0.3333, 0.1081], ["Ga", 0.8333, 0.6667, 0.1081], ["Ga", 0.8333, 0.1667, 0.1081], ["N", 0.1667, 0.6667, 0.1214], ["N", 0.3333, 1.0, 0.1214], ["N", 0.1667, 0.1667, 0.1214], ["N", 0.3333, 0.5, 0.1214], ["N", 0.5, 0.8333, 0.1214], ["N", 0.5, 0.3333, 0.1214], ["N", 0.6667, 0.6667, 0.1214], ["N", 0.8333, 1.0, 0.1214], ["N", 0.6667, 0.1667, 0.1214], ["N", 0.8333, 0.5, 0.1214], ["N", 0.0, 0.8333, 0.1214], ["N", 1.0, 0.3333, 0.1214], ["Ga", 0.1667, 0.6667, 0.1621], ["Ga", 0.3333, 1.0, 0.1621], ["Ga", 0.1667, 0.1667, 0.1621], ["Ga", 0.3333, 0.5, 0.1621], ["Ga", 0.5, 0.8333, 0.1621], ["Ga", 0.5, 0.3333, 0.1621], ["Ga", 0.6667, 0.6667, 0.1621], ["Ga", 0.8333, 1.0, 0.1621], ["Ga", 0.6667, 0.1667, 0.1621], ["Ga", 0.8333, 0.5, 0.1621], ["Ga", 0.0, 0.8333, 0.1621], ["Ga", 1.0, 0.3333, 0.1621], ["N", 0.0, 0.5, 0.1754], ["N", 0.1667, 0.8333, 0.1754], ["N", 0.0, 0.0, 0.1754], ["N", 0.1667, 0.3333, 0.1754], ["N", 0.3333, 0.6667, 0.1754], ["N", 0.3333, 0.1667, 0.1754], ["N", 0.5, 0.5, 0.1754], ["N", 0.6667, 0.8333, 0.1754], ["N", 0.5, 0.0, 0.1754], ["N", 0.6667, 0.3333, 0.1754], ["N", 0.8333, 0.6667, 0.1754], ["N", 0.8333, 0.1667, 0.1754], ["Ga", 0.0, 0.5, 0.2161], ["Ga", 0.1667, 0.8333, 0.2161], ["Ga", 0.0, 0.0, 0.2161], ["Ga", 0.1667, 0.3333, 0.2161], ["Ga", 0.3333, 0.6667, 0.2161], ["Ga", 0.3333, 0.1667, 0.2161], ["Ga", 0.5, 0.5, 0.2161], ["Ga", 0.6667, 0.8333, 0.2161], ["Ga", 0.5, 0.0, 0.2161], ["Ga", 0.6667, 0.3333, 0.2161], ["Ga", 0.8333, 0.6667, 0.2161], ["Ga", 0.8333, 0.1667, 0.2161], ["N", 0.1667, 0.6667, 0.2294], ["N", 0.3333, 1.0, 0.2294], ["N", 0.1667, 0.1667, 0.2294], ["N", 0.3333, 0.5, 0.2294], ["N", 0.5, 0.8333, 0.2294], ["N", 0.5, 0.3333, 0.2294], ["N", 0.6667, 0.6667, 0.2294], ["N", 0.8333, 1.0, 0.2294], ["N", 0.6667, 0.1667, 0.2294], ["N", 0.8333, 0.5, 0.2294], ["N", 0.0, 0.8333, 0.2294], ["N", 1.0, 0.3333, 0.2294], ["H", 0.3333, 1.0, 0.2507], ["H", 0.1667, 0.1667, 0.2507], ["H", 0.3333, 0.5, 0.2507], ["H", 0.5, 0.8333, 0.2507], ["H", 0.6667, 0.6667, 0.2507], ["H", 0.6667, 0.1667, 0.2507], ["H", 0.8333, 0.5, 0.2507], ["H", 0.0, 0.8333, 0.2507], ["H", 1.0, 0.3333, 0.2507], ["O", 0.1956, 0.8193, 0.6709], ["La", 0.2602, 0.0612, 0.7647], ["Si", 0.6634, 0.6462, 0.635], ["O", 0.8903, 0.1534, 0.7877], ["O", 0.0921, 0.6957, 0.9011], ["O", 0.1809, 0.0514, 0.6676], ["O", 0.5017, 0.5019, 0.6225], ["Si", 0.1895, 0.1653, 0.9526], ["O", 0.0669, 0.378, 0.7496], ["O", 0.912, 0.574, 0.9436], ["O", 0.9854, 0.5884, 0.7965], ["O", 0.4745, 0.9757, 0.963], ["O", 0.996, 0.9422, 0.8778], ["N", 0.8774, 0.0977, 0.8908], ["O", 0.0844, 0.7259, 0.8431], ["N", 0.6893, 0.9636, 0.8102], ["Si", 0.3137, 0.6343, 0.8384], ["Si", 0.1693, 0.7337, 0.8706], ["O", 0.9831, 0.8265, 0.9261], ["La", 0.249, 0.6897, 0.7547], ["O", 0.3937, 0.3544, 0.6675], ["Si", 0.2983, 0.3961, 0.8092], ["Si", 0.1214, 0.7191, 0.8094], ["O", 0.8506, 0.0528, 0.6703], ["O", 0.7464, 0.3096, 0.9213], ["N", 0.1789, 0.7933, 0.9567], ["O", 0.6668, 0.7825, 0.6216], ["La", 0.5504, 0.3797, 0.702], ["O", 0.2446, 0.6634, 0.812], ["Si", 0.1662, 0.4203, 0.9454], ["O", 0.6737, 0.6499, 0.6683], ["O", 0.9496, 0.4964, 0.622], ["O", 0.9222, 0.3546, 0.7043], ["O", 0.4781, 0.1541, 0.8378], ["Si", 0.6282, 0.1754, 0.8478], ["Si", 0.6209, 0.2902, 0.7644], ["O", 0.762, 0.357, 0.7436], ["O", 0.9427, 0.0453, 0.8335], ["Si", 0.508, 0.3692, 0.9473], ["O", 0.4536, 0.5917, 0.7036], ["O", 0.8823, 0.8876, 0.7857], ["N", 0.7143, 0.8056, 0.7169], ["Si", 0.0459, 0.7231, 0.932], ["O", 0.6564, 0.3883, 0.9637], ["O", 0.5469, 0.698, 0.913], ["O", 0.3023, 0.8948, 0.8698], ["Si", 0.3551, 0.975, 0.8988], ["N", 0.6055, 0.1418, 0.7773], ["O", 0.4458, 0.5165, 0.7951], ["Si", 0.716, 0.1245, 0.7968], ["O", 0.1047, 0.2621, 0.7036], ["O", 0.6777, 0.2981, 0.8711], ["O", 0.5129, 0.5167, 0.961], ["N", 0.0967, 0.1227, 0.9221], ["Si", 0.0727, 0.9718, 0.9079], ["O", 0.2257, 0.3728, 0.6233], ["La", 0.9808, 0.593, 0.6925], ["O", 0.314, 0.1995, 0.6224], ["O", 0.8571, 0.3442, 0.9718], ["Si", 0.7969, 0.4702, 0.6323], ["O", 0.8491, 0.1064, 0.9452], ["Si", 0.6128, 0.2833, 0.9018], ["Si", 0.9693, 0.1727, 0.9199], ["Si", 0.895, 0.0008, 0.8658], ["O", 0.4781, 0.7474, 0.8431], ["O", 0.1926, 0.9744, 0.7182], ["O", 0.4402, 0.7993, 0.7101], ["Si", 0.5432, 0.7382, 0.7249], ["O", 0.7555, 0.5825, 0.7135], ["O", 0.3819, 0.7104, 0.9602], ["Si", 0.6195, 0.9003, 0.8418], ["O", 0.481, 0.2513, 0.7449], ["O", 0.1152, 0.0193, 0.9705], ["N", 0.1558, 0.289, 0.9651], ["O", 0.4491, 0.9707, 0.6437], ["Si", 0.3151, 0.8173, 0.6482], ["O", 0.2353, 0.6309, 0.8673], ["Si", 0.4168, 0.26, 0.8405], ["O", 0.6708, 0.3205, 0.619], ["Si", 0.4862, 0.648, 0.9444], ["O", 0.75, 0.2223, 0.8252], ["O", 0.5958, 0.0181, 0.8589], ["N", 0.5478, 0.3838, 0.9135], ["Si", 0.3542, 0.362, 0.6366], ["O", 0.0918, 0.149, 0.7599], ["O", 0.6444, 0.2038, 0.7011], ["La", 0.8773, 0.6571, 0.7659], ["O", 0.134, 0.5147, 0.9664], ["La", 0.6633, 0.9551, 0.916], ["O", 0.7695, 0.4338, 0.665], ["O", 0.232, 0.9983, 0.9096], ["La", 0.6647, 0.1469, 0.6564], ["N", 0.1858, 0.5523, 0.7057], ["O", 0.0367, 0.6582, 0.7364], ["O", 0.3796, 0.8596, 0.9167], ["Si", 0.8565, 0.991, 0.8036], ["O", 0.8054, 0.1292, 0.7328], ["N", 0.1922, 0.8501, 0.7863], ["Si", 0.1289, 0.914, 0.6879], ["O", 0.726, 0.8749, 0.8621], ["O", 0.3477, 0.6983, 0.661], ["La", 0.4328, 0.4826, 0.8837], ["Si", 0.7758, 0.2479, 0.7221], ["O", 0.55, 0.4317, 0.8379], ["O", 0.1753, 0.9292, 0.6191], ["Si", 0.1652, 0.05, 0.6346], ["Si", 0.0489, 0.2573, 0.7713], ["O", 0.0536, 0.3456, 0.9202], ["Si", 0.804, 0.4084, 0.9479], ["O", 0.5049, 0.1128, 0.9035], ["N", 0.3657, 0.2246, 0.9596], ["N", 0.6509, 0.4352, 0.7831], ["Si", 0.8944, 0.07, 0.6389], ["O", 0.1487, 0.3523, 0.7968], ["O", 0.6297, 0.7841, 0.9605], ["N", 0.9517, 0.8178, 0.6891], ["O", 0.4755, 0.709, 0.7552], ["N", 0.7821, 0.6099, 0.6211], ["Si", 0.0815, 0.3835, 0.7142], ["Si", 0.3472, 0.6481, 0.693], ["Si", 0.3457, 0.8347, 0.9498], ["O", 0.301, 0.4784, 0.8389], ["N", 0.3481, 0.2702, 0.8091], ["O", 0.2673, 0.7533, 0.6162], ["O", 0.3249, 0.5071, 0.9309], ["N", 0.0158, 0.0447, 0.6236], ["Si", 0.7765, 0.7233, 0.6967], ["La", 0.9385, 0.0357, 0.7162], ["O", 0.3403, 0.2569, 0.8686], ["Si", 0.5287, 0.4303, 0.8026], ["N", 0.8071, 0.1274, 0.6211]]}, "definitions": "The barrier for holes is the channel's valence edge less the insulator's, and that for electrons is the insulator's conduction edge less the channel's. By our own rule, the glass's valence edge passes over one filled level for every 20 anions, which in oxides usually puts it 0.2 to 0.7 eV under the highest, and with nitrogen can put it further. Its conduction edge passes over up to as many empty levels that are spread over fewer than ten atoms.", "run_times": ["r²SCAN and HSE06 on the channel's crystal (4 atoms): 11 s on 16 vCPUs (Intel Xeon).", "melt, quench and vibrations of the glass with PET-MAD, 6 runs (109 atoms): 843 to 1,256 s each on 4 vCPUs (Intel Xeon).", "r²SCAN relaxation of the glass in the DFT code, 6 runs (109 atoms): 175 to 300 s each on 16 vCPUs (AMD EPYC, Intel Xeon).", "levels of the glass in the DFT code, once with HSE06 and twice with dielectric-dependent PBE0, 6 runs (109 atoms): 195 to 388 s each on 16 vCPUs (AMD EPYC, Intel Xeon).", "melt and quench of the insulator on the channel with PET-MAD, 10 runs (299 atoms): 938 to 2,266 s each on 16 vCPUs (AMD EPYC, Intel Xeon).", "r²SCAN relaxation of the stack in the DFT code, 10 runs (389 atoms): 418 to 1,107 s each on 16 vCPUs (AMD EPYC, Intel Xeon)."]}